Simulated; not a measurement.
{"formula": "Sr4CoMn2O9", "space_group": "P1", "property": "electronic permittivity and Born charges", "method": {"name": "HSE06 perturbation theory, with the ions held, on the structure from r²SCAN+U (U = 2.3 eV on Co and 1.7 eV on Mn), in its magnetic order", "program": "dft", "known_error": "In our tests of HSE06 on 15 magnetic insulators, beside four in which it gave no value or didn't finish, the electronic permittivity was typically 6% from the measured one, and no crystal's mean error was much over 10%, except in two compounds of Eu, whose values were 20 and 51% too high."}, "notes": ["The indices and the reflectance, at normal incidence, hold well below the gap and above the vibrations, and the polarisability is by Clausius and Mossotti's relation. A single permittivity is a mean over directions, and the single index and the reflectance follow from the mean electronic permittivity. The principal indices are listed lowest first, and the birefringence is their spread.", "Tensors have x along a and y in the plane of a and b, and a Born tensor is that of the atom at its site's listed position, with a row for each direction of the field. An element's sites are numbered in the structure's order.", "The structure's stability wasn't tested in HSE06.", "The remaining notes are on the crystal's structure and ground state.", "In our tests on oxides, the gap in r²SCAN with a U missed measured ones by 0.5 eV on average, and was about as often too wide as too narrow.", "r²SCAN+U can choose the wrong magnetic order, or give one to a crystal that really has none.", "With a U, an order of the d orbitals can distort a crystal far more than it really does."], "caution": "The crystal's structure or ground state is in some doubt; see the notes after the results.", "structure": {"cell": {"a": 7.796, "b": 9.582, "c": 9.584, "alpha": 60.03, "beta": 89.94, "gamma": 89.97}, "sites": [["Sr", "1a", 0, 0, 0], ["Sr", "1a", 0.0004, 0.2844, 0.3549], ["Sr", "1a", 0.2467, 0.974, 0.3633], ["Sr", "1a", 0.249, 0.6487, 0.0162], ["Sr", "1a", 0.2498, 0.3028, 0.6912], ["Sr", "1a", 0.4962, 0.3105, 0.3807], ["Sr", "1a", 0.4962, 0.9505, 0.025], ["Sr", "1a", 0.4976, 0.6658, 0.6656], ["Sr", "1a", 0.7473, 0.3346, 0.691], ["Sr", "1a", 0.7482, 0.618, 0.0471], ["Sr", "1a", 0.7499, 0.974, 0.3326], ["Sr", "1a", 0.9992, 0.6418, 0.7141], ["Co", "1a", 0.5089, 0.3069, 0.0285], ["Co", "1a", 0.746, 0.9807, 0.6897], ["Co", "1a", 0.9878, 0.637, 0.3573], ["Mn", "1a", 0.0851, 0.9755, 0.6894], ["Mn", "1a", 0.1736, 0.3095, 0.0222], ["Mn", "1a", 0.323, 0.6429, 0.3564], ["Mn", "1a", 0.4114, 0.9748, 0.6903], ["Mn", "1a", 0.6531, 0.6427, 0.3564], ["Mn", "1a", 0.8435, 0.3089, 0.0227], ["O", "1a", 0.0064, 0.4562, 0.0392], ["O", "1a", 0.0066, 0.1459, 0.17], ["O", "1a", 0.0066, 0.3251, 0.8597], ["O", "1a", 0.1857, 0.4796, 0.371], ["O", "1a", 0.1861, 0.6582, 0.504], ["O", "1a", 0.1871, 0.7914, 0.1935], ["O", "1a", 0.2479, 0.9757, 0.8414], ["O", "1a", 0.249, 0.1273, 0.5382], ["O", "1a", 0.2487, 0.824, 0.6898], ["O", "1a", 0.3098, 0.472, 0.8739], ["O", "1a", 0.3105, 0.1615, 0.0072], ["O", "1a", 0.3108, 0.2952, 0.1854], ["O", "1a", 0.49, 0.4953, 0.5197], ["O", "1a", 0.4903, 0.6258, 0.2096], ["O", "1a", 0.4902, 0.8055, 0.3403], ["O", "1a", 0.548, 0.8111, 0.8464], ["O", "1a", 0.5497, 0.1315, 0.6984], ["O", "1a", 0.5508, 0.9821, 0.5276], ["O", "1a", 0.7047, 0.2932, 0.1903], ["O", "1a", 0.7057, 0.1579, 0.0067], ["O", "1a", 0.7056, 0.4753, 0.8719], ["O", "1a", 0.7909, 0.6586, 0.5073], ["O", "1a", 0.7914, 0.7935, 0.19], ["O", "1a", 0.7919, 0.4749, 0.3724], ["O", "1a", 0.9449, 0.1382, 0.6816], ["O", "1a", 0.946, 0.8205, 0.8515], ["O", "1a", 0.9489, 0.9676, 0.5335]], "relaxed_in": "r²SCAN+U (U = 2.3 eV on Co and 1.7 eV on Mn)", "starting_structure": "a calculated one from the Materials Project"}, "values": {"electronic_permittivity": 4.23, "refractive_index": 2.06, "principal_refractive_indices": [1.981, 1.988, 2.191], "birefringence": 0.209, "reflectance_below_the_gap": 0.119, "electronic_polarisability_Å3_per_formula_unit": 25.6, "electronic_permittivity_tensor": [[4.8, 0, 0], [0, 3.93, 0], [0, 0, 3.95]], "born_charges_e": [{"site": "Sr1", "mean": 2.73, "tensor": [[2.45, -0.19, -0.18], [-0.18, 2.92, 0.08], [-0.14, 0.02, 2.82]]}, {"site": "Sr2", "mean": 2.7, "tensor": [[2.42, -0.07, 0.25], [-0.09, 2.74, 0.09], [0.19, 0, 2.94]]}, {"site": "Sr3", "mean": 2.61, "tensor": [[2.11, -0.36, 0.2], [-0.33, 2.89, -0.05], [0.2, 0.01, 2.84]]}, {"site": "Sr4", "mean": 2.65, "tensor": [[2.11, 0.36, 0.21], [0.32, 2.93, 0.01], [0.17, 0.02, 2.9]]}, {"site": "Sr5", "mean": 2.62, "tensor": [[2.12, 0, -0.41], [0.02, 2.84, 0.04], [-0.38, -0.02, 2.91]]}, {"site": "Sr6", "mean": 2.7, "tensor": [[2.43, 0.19, -0.18], [0.18, 2.9, -0.04], [-0.15, -0.06, 2.76]]}, {"site": "Sr7", "mean": 2.74, "tensor": [[2.43, 0.07, 0.25], [0.08, 2.81, -0.07], [0.18, -0.02, 2.97]]}, {"site": "Sr8", "mean": 2.7, "tensor": [[2.44, -0.26, -0.07], [-0.25, 2.84, 0.02], [-0.05, 0.14, 2.82]]}, {"site": "Sr9", "mean": 2.72, "tensor": [[2.47, 0, 0.46], [-0.02, 2.72, 0.05], [0.38, -0.02, 2.98]]}, {"site": "Sr10", "mean": 2.78, "tensor": [[2.51, -0.4, -0.23], [-0.32, 2.96, 0.09], [-0.17, 0.07, 2.88]]}, {"site": "Sr11", "mean": 2.74, "tensor": [[2.5, 0.4, -0.22], [0.33, 2.91, -0.13], [-0.21, -0.03, 2.81]]}, {"site": "Sr12", "mean": 2.71, "tensor": [[2.44, 0.26, -0.07], [0.25, 2.83, -0.07], [-0.05, -0.08, 2.85]]}, {"site": "Co1", "mean": 1.96, "tensor": [[3.13, 0, 0], [0, 1.63, 0.03], [-0.01, -0.05, 1.14]]}, {"site": "Co2", "mean": 2.03, "tensor": [[3.25, 0, 0.04], [0.02, 1.23, 0.04], [0.03, 0.05, 1.62]]}, {"site": "Co3", "mean": 1.95, "tensor": [[3.13, 0, 0], [-0.01, 1.16, 0.05], [0.01, 0.09, 1.57]]}, {"site": "Mn1", "mean": 3.62, "tensor": [[5.25, -0.03, 0], [0.01, 2.86, -0.04], [0.01, 0.06, 2.77]]}, {"site": "Mn2", "mean": 3.57, "tensor": [[5.12, 0, 0.03], [0, 2.72, 0.04], [-0.01, -0.01, 2.88]]}, {"site": "Mn3", "mean": 3.57, "tensor": [[5.12, 0.03, -0.01], [-0.01, 2.87, -0.05], [0, 0, 2.74]]}, {"site": "Mn4", "mean": 3.61, "tensor": [[5.32, 0.03, 0], [-0.01, 2.83, 0], [0.01, -0.11, 2.67]]}, {"site": "Mn5", "mean": 3.65, "tensor": [[5.36, -0.03, 0.01], [0.01, 2.87, -0.12], [0, 0.07, 2.71]]}, {"site": "Mn6", "mean": 3.65, "tensor": [[5.36, 0, -0.03], [0.01, 2.69, 0.13], [0.02, -0.06, 2.89]]}, {"site": "O1", "mean": -2.29, "tensor": [[-2.81, -0.08, 0.05], [-0.04, -2.67, -0.13], [0.02, -0.03, -1.39]]}, {"site": "O2", "mean": -2.3, "tensor": [[-2.8, 0, -0.1], [0.01, -1.74, 0.52], [-0.04, 0.68, -2.35]]}, {"site": "O3", "mean": -2.3, "tensor": [[-2.82, 0.08, 0.05], [0.03, -1.63, -0.61], [0.02, -0.49, -2.44]]}, {"site": "O4", "mean": -2.19, "tensor": [[-2.43, -0.7, -0.01], [-0.6, -2.69, 0.09], [0.01, 0.12, -1.46]]}, {"site": "O5", "mean": -2.14, "tensor": [[-2.36, 0.36, 0.64], [0.31, -1.8, -0.65], [0.5, -0.6, -2.27]]}, {"site": "O6", "mean": -2.15, "tensor": [[-2.36, 0.37, -0.63], [0.32, -1.6, 0.52], [-0.52, 0.46, -2.5]]}, {"site": "O7", "mean": -2.21, "tensor": [[-2.73, 0.09, -0.05], [0.01, -1.63, -0.59], [0.01, -0.57, -2.27]]}, {"site": "O8", "mean": -2.21, "tensor": [[-2.73, -0.1, -0.04], [-0.01, -1.63, 0.6], [-0.02, 0.59, -2.27]]}, {"site": "O9", "mean": -2.2, "tensor": [[-2.73, 0.01, 0.09], [-0.01, -2.61, 0.01], [-0.01, 0, -1.27]]}, {"site": "O10", "mean": -2.16, "tensor": [[-2.35, -0.36, 0.64], [-0.3, -1.87, 0.57], [0.55, 0.65, -2.25]]}, {"site": "O11", "mean": -2.14, "tensor": [[-2.37, 0.73, -0.01], [0.57, -2.7, -0.11], [0.01, -0.14, -1.36]]}, {"site": "O12", "mean": -2.19, "tensor": [[-2.43, -0.36, -0.6], [-0.27, -1.68, -0.48], [-0.53, -0.52, -2.46]]}, {"site": "O13", "mean": -2.29, "tensor": [[-2.81, -0.08, 0.05], [-0.03, -1.66, 0.63], [0.03, 0.48, -2.4]]}, {"site": "O14", "mean": -2.3, "tensor": [[-2.81, 0, -0.1], [0, -1.79, -0.56], [-0.05, -0.65, -2.3]]}, {"site": "O15", "mean": -2.3, "tensor": [[-2.82, 0.08, 0.04], [0.03, -2.71, 0.14], [0.01, -0.01, -1.36]]}, {"site": "O16", "mean": -2.22, "tensor": [[-2.48, 0.4, -0.62], [0.32, -1.77, 0.49], [-0.48, 0.47, -2.41]]}, {"site": "O17", "mean": -2.27, "tensor": [[-2.54, -0.69, -0.05], [-0.55, -2.66, -0.04], [0.02, 0.07, -1.59]]}, {"site": "O18", "mean": -2.2, "tensor": [[-2.5, 0.32, 0.65], [0.24, -1.77, -0.56], [0.44, -0.44, -2.32]]}, {"site": "O19", "mean": -2.24, "tensor": [[-2.55, 0.33, 0.62], [0.21, -1.82, -0.48], [0.48, -0.41, -2.36]]}, {"site": "O20", "mean": -2.17, "tensor": [[-2.49, -0.73, -0.02], [-0.47, -2.56, -0.08], [-0.04, -0.01, -1.47]]}, {"site": "O21", "mean": -2.2, "tensor": [[-2.47, 0.4, -0.63], [0.26, -1.84, 0.35], [-0.46, 0.57, -2.28]]}, {"site": "O22", "mean": -2.18, "tensor": [[-2.49, -0.39, -0.63], [-0.29, -1.77, -0.45], [-0.41, -0.51, -2.28]]}, {"site": "O23", "mean": -2.2, "tensor": [[-2.48, -0.35, 0.66], [-0.26, -1.73, 0.54], [0.44, 0.33, -2.37]]}, {"site": "O24", "mean": -2.24, "tensor": [[-2.55, 0.7, -0.03], [0.52, -2.58, 0.07], [-0.03, -0.01, -1.59]]}, {"site": "O25", "mean": -2.27, "tensor": [[-2.57, 0.76, -0.05], [0.56, -2.68, 0.01], [0, -0.03, -1.55]]}, {"site": "O26", "mean": -2.25, "tensor": [[-2.51, -0.35, 0.71], [-0.27, -1.79, 0.61], [0.47, 0.47, -2.43]]}, {"site": "O27", "mean": -2.23, "tensor": [[-2.49, -0.43, -0.66], [-0.32, -1.75, -0.5], [-0.48, -0.54, -2.44]]}]}, "ground_state": {"method": "r²SCAN+U", "program": "dft", "energy_above_hull_meV_per_atom": 0, "magnetic_order": "ferrimagnetic", "kind_of_order_is_decided_in_this_method": false}, "notes_on_the_results": {"notes": ["The remaining notes are on the crystal's structure and ground state.", "The crystal's structure is within 0.1 Å of space group C2.", "The crystal's relaxation began in space group P321 with 48 atoms in the primitive cell, and didn't keep that symmetry.", "The magnetic order is undecided, since the lowest states are too close to rank with confidence."]}, "run_times": {"this_property": ["HSE06 single point (48 atoms, 8 k-points, spin-polarised): 76 min on 16 vCPUs (Intel Xeon).", "HSE06 DFPT permittivity and Born charges with their ground state (48 atoms, 8 k-points, spin-polarised): 3.3 h on 32 vCPUs (Intel Xeon).", "Together these used 125 vCPU-hours."]}}